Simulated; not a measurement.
{"formula": "La2AmO5", "space_group": "C2/c", "property": "magnetic ground state among collinear orders", "method": {"name": "r²SCAN", "program": "dft", "known_error": "On compounds of Ce, Yb and the actinides in our tests, it told rightly whether a magnet has a net moment or is an antiferromagnet in 29 of 41, and gave moments to 30 of 43 that have no magnetic order."}, "notes": ["The moments are spins alone, and a site's is that within a sphere whose radius is about 0.4 of its atom's shortest bond.", "A label such as O1 counts that element's sites, in the structure's order.", "The values with spin–orbit coupling rest on a further run, with no atom moved and the spins started along c. All the others leave it out.", "Nearly all the compounds of Am from which the hull is built are copies of like elements' compounds, so a missing competing phase is likelier than usual.", "A partly filled 5f shell has several states in r²SCAN, and a calculation can end in one that is up to 0.1 eV per atom above the lowest, with another gap and another ranking of the magnetic orders. In our tests against measurement, r²SCAN bound trivalent americium too weakly, by about 0.8 eV for each Am atom, and tetravalent by 0.4. So it can make americium divalent where it really isn't.", "The moments on americium are the spins alone, without the orbital moment, which opposes the spin and is usually as large or larger. The real moments on americium, and their order, may be quite different, or they may vanish.", "r²SCAN puts the filled 5f levels of americium too high and the empty ones too low, so the real gap may be much wider than r²SCAN's, as it was by 1.5 to 2 eV in our tests of three dioxides.", "With spin–orbit coupling a gap in r²SCAN is usually too narrow, so it needn't be nearer the real one than the gap without."], "caution": "Some of these results are doubtful; see the notes after them.", "structure": {"cell": {"a": 12.263, "b": 5.75, "c": 7.951, "beta": 110.34}, "sites": [["La", "8f", 0.1728, 0.4694, 0.3317], ["Am", "4a", 0, 0, 0], ["O", "4e", 0, 0.1858, 0.25], ["O", "8f", 0.137, 0.2394, 0.0265], ["O", "8f", 0.1598, 0.2533, 0.605]], "relaxed_in": "r²SCAN", "starting_structure": "a guess, made by putting other elements into another crystal's structure, with its cell estimated from like compounds, by learned potentials and a fit to DFT's volumes"}, "values": {"magnetic_order": "ferromagnetic", "kind_of_order_is_decided_in_this_method": true, "net_moment_μB_per_formula_unit": 5.0, "magnetisation_T": 0.44, "site_moments_μB": {"Am": 4.54, "O1": -0.08, "O2": -0.07}, "with_spin_orbit": {"sizes_of_spin_moments_μB": {"Am": 4.33}, "net_spin_moment_μB_per_formula_unit": 4.84}, "without_it_on_the_same_k_points": {"sizes_of_spin_moments_μB": {"Am": 4.54}, "net_spin_moment_μB_per_formula_unit": 5.0}, "list_of_orders": [{"order": "parallel spins", "energy_meV_per_magnetic_atom": 0}, {"order": "spins opposed in none of the Am–Am pairs at 3.98 Å, none at 5.75 Å, all at 6.69 Å and all at 6.77 Å", "energy_meV_per_magnetic_atom": 1.6}, {"order": "spins opposed in none of the Am–Am pairs at 3.98 Å, all at 5.75 Å, half at 6.69 Å and half at 6.77 Å", "energy_meV_per_magnetic_atom": 2.0}, {"order": "spins opposed in half of the Am–Am pairs at 3.98 Å, none at 5.75 Å, half at 6.69 Å and none at 6.77 Å", "energy_meV_per_magnetic_atom": 6.2}, {"order": "spins opposed in all of the Am–Am pairs at 3.98 Å, none at 5.75 Å, all at 6.69 Å and none at 6.77 Å", "energy_meV_per_magnetic_atom": 11.9}]}, "ground_state": {"method": "r²SCAN", "program": "dft", "energy_above_hull_meV_per_atom": 16}, "notes_on_the_results": {"notes": ["By their coarse meshes of k-points, the list's energies can be several meV off.", "This is the lowest state found from eight collinear starts. The list's distances and energies, per Am, are from rougher runs with fewer k-points, on the structure relaxed from parallel spins. With the full k-points, and relaxed only where that promised a gain, the best other state lies 1.5 meV per Am higher. The list leaves out further states, from +7.5 up."]}}